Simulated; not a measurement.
{"formula": "GeSbTe", "space_group": "Pnna", "property": "one free layer's structure and bands, and the energy to peel it off the crystal", "method": {"name": "r²SCAN+rVV10, with HSE06 for the gap that is marked so", "program": "dft", "known_error": "In our tests its exfoliation energies lay within the wide scatter of measurements for three crystals and 35% under the one measurement for a fourth, the gaps of 11 monolayers were on average a fifth narrower than tunnelling spectra give on a substrate (which itself narrows them), and the ionisation energies of three dichalcogenides were within 0.15 eV of the usual values on a substrate, so that with the narrow gaps their affinities came out 0.4 to 0.6 eV too large, while wide-gap BN's ionisation energy was 1.5 eV too small. Those tests were all without HSE06."}, "notes": ["X lies along the layer's a, and Y along its b.", "Here k is in the reciprocal vectors of the layer's cell.", "The layer's other figures leave out spin–orbit coupling.", "The layer was relaxed with about 14 Å of vacuum between its images, keeping its symmetry, and wasn't tested for distortions or unstable vibrations. Its cell is converged to about 0.3% by its stress, with any steps made between relaxations in fixed cells.", "The space group and the ground state are the bulk crystal's, as are the sizes of the errors in the later notes, though their warnings about the method hold for the layer too.", "The remaining notes are on the crystal's structure and ground state.", "Without spin–orbit coupling, a narrow gap in r²SCAN+rVV10 of a compound of Sb, Te, Hg or Tl can be too wide as well as too narrow."], "caution": "Some of these results are doubtful; see the notes after them.", "values": {"exfoliation_energy_meV_per_Å2": 19.5, "exfoliation_energy_meV_per_atom": 100, "layer_band_gap_eV": 1.46, "layer_gap_is_direct": false, "layer_least_direct_gap_eV": 1.57, "layer_valence_top_at": "a point near k = (0.49, 0.44)", "layer_conduction_bottom_at": "a point 0.4 of the way from Γ to X", "layer_band_gap_hse06_eV": 1.89, "layer_band_gap_with_spin_orbit_eV": 1.4, "layer_ionisation_energy_eV": 5.22, "layer_electron_affinity_eV": 3.76, "layer_magnetic_order": "none", "layer_thickness_between_outermost_nuclei_Å": 3.65, "layer_strain_when_freed_percent": {"least": -1.6, "greatest": 0.2}, "layer_spacing_in_the_crystal_Å": 6.31, "shortest_contact_between_layers_Å": 3.83}, "structure": {"free_layer": {"layer_group_in_its_standard_setting": "p2_122", "cell": {"a": 5.476, "b": 11.103, "gamma": 90.0}, "columns": ["element", "x", "y", "height_Å"], "atoms": [["Ge", 0.0, 0.5, -0.202], ["Ge", 0.4593, 0.75, 0.0], ["Ge", 0.5407, 0.25, 0.0], ["Ge", 0.0, 0.0, 0.202], ["Sb", 0.3157, 0.0914, -1.556], ["Sb", 0.6843, 0.9086, -1.556], ["Sb", 0.3157, 0.4086, 1.556], ["Sb", 0.6843, 0.5914, 1.556], ["Te", 0.1866, 0.6543, -1.827], ["Te", 0.8134, 0.3457, -1.827], ["Te", 0.1866, 0.8457, 1.827], ["Te", 0.8134, 0.1543, 1.827]], "relaxed_in": "r²SCAN+rVV10"}, "bulk_crystal": {"cell": {"a": 5.562, "b": 11.08, "c": 12.623}, "sites": [["Ge", "4c", 0.25, 0, 0.2396], ["Ge", "4d", 0.708, 0.25, 0.25], ["Sb", "8e", 0.0694, 0.5924, 0.8757], ["Te", "8e", 0.0684, 0.653, 0.3924]], "relaxed_in": "r²SCAN+rVV10", "starting_structure": "a guess, made by putting other elements into a known structure and scaling its cell"}}, "ground_state": {"method": "r²SCAN+rVV10", "program": "dft", "energy_above_hull_meV_per_atom": 63, "magnetic_order": "none"}, "notes_on_the_results": {"notes": ["Where the edges lie is less sure than the gap, since other valleys may come close.", "In HSE06, by the DFT code, at the same positions and without spin–orbit coupling, the layer's gap is 1.89 eV, indirect by 0.11 eV. The crystal's gap in HSE06 is 1.14 eV.", "In the DFT code's r²SCAN+rVV10, the layer's gap is 1.40 eV with spin–orbit coupling and 1.46 eV without.", "The shortest contact between the crystal's layers is Sb–Sb, which may be partly a chemical bond, unlike those in the van der Waals crystals of our tests."]}, "run_times": {"this_property": ["r²SCAN+rVV10 single point, 6 runs (24 atoms, 54 k-points): 15 to 26 s each on 16 vCPUs (AMD EPYC), summing to 2.1 min.", "r²SCAN+rVV10 single point, 3 runs (12 atoms, cell with vacuum): from 16 s (6 k-points) to 24 s (18 k-points) on 4 vCPUs (AMD EPYC), summing to 60 s.", "r²SCAN+rVV10 relaxation in a fixed cell, 4 runs (12 atoms, 18 k-points, cell with vacuum): from 13 s (5 steps) to 21 s (6 steps) on 16 vCPUs (AMD EPYC), summing to 64 s.", "r²SCAN+rVV10 single point with band energies, 12 runs (12 atoms, 10 k-points, cell with vacuum): from 19 s (bands at 25 k-points) to 38 s (bands at 40 k-points) on 16 vCPUs, summing to 4.8 min.", "HSE06 single point with band energies, 2 runs: 34 s (12 atoms, 6 k-points, bands at 3 k-points, cell with vacuum) and 41 s (24 atoms, 12 k-points, bands at 4 k-points) on 32 vCPUs (AMD EPYC).", "r²SCAN+rVV10+SOC single point with band energies (12 atoms, 6 k-points, bands at 16 k-points, cell with vacuum): 42 s on 16 vCPUs (AMD EPYC).", "Together these used 3.1 vCPU-hours."]}}